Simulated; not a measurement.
{"material": "amorphous SiO₂/largely crystalline HfO₂ with an oxide layer of 50% Ta and 50% Tl", "family": "dipole layers between amorphous silica and largely crystalline hafnia", "design": {"dopant": "Tl", "codopant": "Ta", "share": 50}, "added_cations_1e14_per_cm2": {"Ta": 3.63, "Tl": 3.63}, "method": "Learned potentials made this structure. NEP89 quenched the two films, and PET-MAD relaxed them, and then, with every mass set to 25 u, melted the middle of the stack at 5000 K, held it at 3200 K for 4.5 ps, cooled it to 1400 K in 9 ps and then to 100 K, and relaxed it. r²SCAN at 500 eV (PAW, Γ point, dipole correction) then relaxed it for up to 12 steps, towards 0.12 eV/Å. Atoms tagged 0 stayed where the potentials put them, and those tagged 2 moved as one body. The undoped stacks' and crystalline oxides' values were calculated beforehand in the DFT code, with the same PAW files. A threshold shift is the vacuum step of a blank, which is the same stack with a layer of HfO₂, less this stack's.", "check_against_measurements": "This method missed its check: for six elements, differences between mean shifts were 0.32 V off, where 0.25 was allowed and predicting no change gives 0.44. That supports a large change's direction, and not its size. The other quantities are unchecked. No measured shift was compared for Tl.", "limits": "There is no silicon channel, gate metal or fixed charge, and the layer was put at the interface by hand. The potentials have no explicit long-range electrostatics. PET-MAD's energies favour large dipoles more than r²SCAN's do, so it probably exaggerates differences between layers. The slab's free faces can set its gap. The melt's height is fixed by an assumed volume for each oxide, which the added thickness mostly repeats.", "note": "This is one small glass. Its step scatters from glass to glass by 0.6 to 1.2 V, depending on the layer, so only the mean of many is a prediction. A state's shares are as the DFT code divides it among the atoms, and another division would give other shares.", "zero_of_the_shifts": "The blank only adds HfO₂ to HfO₂, which should shift nothing, yet its vacuum step lies 0.26 ± 0.05 V from that of the stack with no layer, for an unknown cause. So the zero of these shifts is unsure by about that much, and those from the blank were mostly more negative than the measured ones.", "threshold_shift_of_all_cells_V": {"mean": -0.627, "standard_error": 0.073, "cells": 128, "mean_from_the_stack_with_no_layer": -0.362}, "r2SCAN": {"vacuum_step_hafnia_less_silica_eV": -0.536, "slab_gap_eV": 3.887, "highest_filled_state_shares": {"O": 0.55, "Si": 0.02, "Hf": 0.01, "Tl": 0.41, "Ta": 0.01}, "lowest_empty_state_shares": {"O": 0.3, "Si": 0.02, "Hf": 0.01, "Tl": 0.62, "Ta": 0.04}, "threshold_shift_V": -0.011, "largest_force_left_eV_per_angstrom": 0.094, "dopants": {"Ta": {"effective_coordination_number": 5.07, "oxygen_bond_angstrom": 1.947, "share_of_its_oxygens_on_Si": 0.37, "share_of_its_oxygens_on_Hf": 0.58}, "Tl": {"effective_coordination_number": 3.54, "oxygen_bond_angstrom": 2.648, "share_of_its_oxygens_on_Si": 0.53, "share_of_its_oxygens_on_Hf": 0.4}}, "Si_O_Si_bridges": 43, "oxygens_on_one_Si": 10, "O_O_bonds": 0}, "structure_from_the_learned_potentials": {"cell_angstrom": [10.5, 10.5, 29.0], "elements": "O O Si Si O O O O O Si O O O Si Si Si O O Si O Si O O Si O Si O Si O O O O O O O Si Si O Si O Si Si Si O O O Si Si O Si O O O O Si O O Si O O O O O O Si O O O O O Si O Hf O O O O Hf Hf Hf O O O O O Hf O Hf O Hf O O O O Hf Hf O O Hf O O O Hf Hf Hf O O O O Hf O O Hf O O Hf Hf O O O O O O O O Hf O Hf O O O O Hf O O O Hf Hf O Hf O O Hf O O O O Tl Tl O O O O O Ta O O Tl Tl Ta Ta Ta O O", "tags": "01011100010100111110101100111011011000000010000101000001101110110101001122121222111121212111222212121112122211222112112212211112111212212221121211111111111111111111", "positions_angstrom": [[4.548, 9.423, 6.114], [9.797, 3.468, 9.206], [1.286, 8.733, 8.724], [0.329, 2.265, 9.636], [1.152, 2.367, 14.596], [5.389, 5.872, 11.217], [8.358, 1.677, 8.285], [8.595, 7.397, 7.578], [8.01, 4.345, 7.39], [4.38, 5.454, 9.919], [7.079, 8.586, 5.625], [10.128, 1.054, 10.46], [4.397, 6.359, 8.501], [4.321, 5.8, 7.005], [7.154, 5.54, 15.429], [3.954, 2.895, 12.415], [9.167, 8.996, 9.757], [7.889, 4.925, 11.903], [9.237, 5.834, 11.529], [0.946, 1.65, 8.267], [9.377, 7.524, 9.015], [2.76, 8.645, 8.036], [5.939, 1.435, 9.519], [1.228, 3.685, 15.559], [8.089, 6.135, 5.399], [7.242, 4.876, 6.045], [9.861, 8.715, 14.577], [4.601, 2.39, 9.509], [8.763, 5.848, 15.247], [6.336, 0.711, 5.143], [6.4, 5.596, 13.927], [2.795, 5.428, 10.386], [6.229, 2.314, 7.182], [4.753, 8.475, 14.709], [1.005, 5.198, 14.974], [0.662, 1.818, 6.656], [0.393, 9.435, 6.049], [3.767, 2.085, 8.117], [6.037, 2.273, 5.584], [2.039, 2.406, 6.08], [8.977, 3.139, 7.854], [6.831, 1.205, 8.183], [10.205, 9.938, 10.647], [0.237, 0.528, 5.75], [6.647, 10.227, 7.562], [4.456, 2.57, 5.444], [3.451, 2.866, 6.699], [9.056, 8.602, 13.138], [1.895, 8.942, 5.607], [1.737, 4.468, 11.234], [9.952, 2.892, 6.571], [6.951, 3.549, 5.073], [3.434, 4.455, 6.981], [9.718, 8.455, 5.456], [8.378, 7.651, 5.991], [4.934, 3.985, 9.495], [1.444, 3.071, 10.46], [3.227, 8.516, 6.462], [9.927, 9.62, 12.186], [0.267, 5.143, 11.572], [3.933, 2.108, 10.966], [3.613, 6.975, 6.134], [2.51, 3.555, 16.488], [7.532, 9.012, 13.27], [6.135, 9.835, 6.064], [8.887, 6.357, 10.023], [0.512, 7.299, 8.9], [9.316, 7.088, 12.544], [0.296, 9.447, 7.662], [5.799, 5.492, 6.439], [6.306, 5.014, 12.387], [1.219, 9.513, 10.138], [1.405, 0.126, 22.397], [5.24, 8.88, 21.918], [9.365, 7.541, 17.276], [0.037, 0.13, 23.87], [1.186, 7.144, 20.197], [9.242, 1.876, 23.498], [1.404, 7.126, 22.396], [9.242, 8.874, 23.5], [3.49, 5.43, 18.307], [8.757, 1.943, 18.138], [6.333, 0.15, 20.182], [6.648, 8.743, 18.375], [5.285, 7.129, 23.876], [7.662, 6.958, 18.532], [8.097, 0.126, 23.926], [4.911, 5.408, 19.85], [2.517, 1.876, 22.114], [10.197, 5.317, 19.813], [3.856, 3.663, 20.087], [6.277, 1.922, 18.218], [0.038, 7.129, 23.871], [8.097, 3.626, 23.925], [3.989, 8.875, 23.501], [6.654, 7.126, 22.402], [6.37, 5.395, 18.49], [10.49, 5.382, 21.913], [2.447, 0.349, 17.992], [7.765, 1.876, 22.114], [1.066, 0.063, 16.16], [1.034, 0.137, 20.318], [7.528, 3.62, 18.418], [1.405, 3.626, 22.397], [5.105, 8.843, 19.802], [8.096, 7.125, 23.927], [5.285, 0.128, 23.875], [7.766, 5.377, 22.113], [3.762, 1.866, 13.636], [4.982, 1.879, 19.78], [7.768, 8.875, 22.114], [5.286, 3.628, 23.876], [3.989, 5.376, 23.502], [0.954, 5.532, 18.174], [1.1, 3.716, 20.191], [3.99, 1.875, 23.503], [7.503, 0.258, 18.25], [6.397, 7.114, 20.301], [10.49, 8.88, 21.914], [5.239, 5.381, 21.919], [3.823, 7.252, 19.984], [0.037, 3.627, 23.869], [2.844, 3.627, 23.925], [9.122, 7.183, 19.922], [1.093, 1.853, 18.327], [10.17, 1.813, 19.723], [6.373, 3.542, 20.218], [6.654, 0.125, 22.403], [9.044, 10.435, 19.68], [9.058, 3.626, 19.957], [1.124, 7.348, 16.312], [2.845, 0.126, 23.925], [2.393, 7.122, 18.468], [10.49, 1.881, 21.912], [2.518, 8.876, 22.11], [3.59, 2.007, 18.323], [9.241, 5.376, 23.499], [6.653, 3.626, 22.402], [5.238, 1.881, 21.918], [2.432, 3.634, 18.532], [3.815, 10.361, 19.501], [2.844, 7.126, 23.924], [10.4, 8.94, 19.874], [2.517, 5.376, 22.112], [10.356, 3.779, 16.498], [1.187, 9.016, 18.252], [2.716, 3.992, 12.47], [6.414, 0.766, 14.187], [2.275, 7.412, 13.792], [6.622, 6.914, 16.298], [2.187, 9.987, 13.686], [9.001, 10.032, 17.007], [4.043, 8.322, 17.634], [3.517, 0.352, 16.239], [10.256, 5.826, 16.445], [7.074, 4.166, 16.272], [8.903, 5.269, 18.062], [5.374, 8.711, 12.232], [9.105, 1.94, 15.505], [2.457, 0.857, 14.76], [10.418, 9.022, 16.349], [5.47, 8.545, 16.345], [5.439, 3.626, 12.506], [6.36, 10.193, 16.411]]}, "structure_after_r2SCAN": {"cell_angstrom": [10.5, 10.5, 29.0], "elements": "O O Si Si O O O O O Si O O O Si Si Si O O Si O Si O O Si O Si O Si O O O O O O O Si Si O Si O Si Si Si O O O Si Si O Si O O O O Si O O Si O O O O O O Si O O O O O Si O Hf O O O O Hf Hf Hf O O O O O Hf O Hf O Hf O O O O Hf Hf O O Hf O O O Hf Hf Hf O O O O Hf O O Hf O O Hf Hf O O O O O O O O Hf O Hf O O O O Hf O O O Hf Hf O Hf O O Hf O O O O Tl Tl O O O O O Ta O O Tl Tl Ta Ta Ta O O", "tags": "01011100010100111110101100111011011000000010000101000001101110110101001122121222111121212111222212121112122211222112112212211112111212212221121211111111111111111111", "positions_angstrom": [[4.548, 9.423, 6.114], [9.803, 3.472, 9.196], [1.286, 8.733, 8.724], [0.321, 2.261, 9.63], [1.01, 2.451, 14.174], [5.371, 5.894, 11.097], [8.358, 1.677, 8.285], [8.595, 7.397, 7.578], [8.01, 4.345, 7.39], [4.349, 5.432, 9.866], [7.079, 8.586, 5.625], [10.082, 1.057, 10.414], [4.397, 6.359, 8.501], [4.321, 5.8, 7.005], [7.023, 5.652, 15.149], [3.958, 2.931, 12.358], [9.147, 8.976, 9.71], [7.873, 4.885, 11.805], [9.225, 5.777, 11.418], [0.946, 1.65, 8.267], [9.378, 7.504, 8.999], [2.76, 8.645, 8.036], [5.942, 1.439, 9.516], [1.076, 3.759, 15.15], [8.089, 6.135, 5.399], [7.242, 4.876, 6.045], [9.724, 8.659, 14.368], [4.599, 2.384, 9.5], [8.616, 5.956, 14.92], [6.336, 0.711, 5.143], [6.259, 5.726, 13.688], [2.759, 5.388, 10.286], [6.229, 2.314, 7.182], [4.623, 8.512, 14.348], [0.88, 5.298, 14.614], [0.662, 1.818, 6.656], [0.393, 9.435, 6.049], [3.767, 2.085, 8.117], [6.037, 2.273, 5.584], [2.039, 2.406, 6.08], [8.977, 3.139, 7.854], [6.831, 1.205, 8.183], [10.161, 9.947, 10.595], [0.237, 0.528, 5.75], [6.647, 10.227, 7.562], [4.456, 2.57, 5.444], [3.451, 2.866, 6.699], [8.94, 8.541, 12.943], [1.895, 8.942, 5.607], [1.726, 4.45, 11.183], [9.952, 2.892, 6.571], [6.951, 3.549, 5.073], [3.434, 4.455, 6.981], [9.718, 8.455, 5.456], [8.378, 7.651, 5.991], [4.934, 3.974, 9.451], [1.448, 3.027, 10.462], [3.227, 8.516, 6.462], [9.795, 9.663, 12.11], [0.245, 5.091, 11.485], [3.904, 2.103, 10.932], [3.613, 6.975, 6.134], [2.344, 3.583, 16.093], [7.394, 8.842, 13.006], [6.135, 9.835, 6.064], [8.865, 6.284, 9.913], [0.512, 7.299, 8.9], [9.346, 7.076, 12.348], [0.296, 9.447, 7.662], [5.799, 5.492, 6.439], [6.279, 5.03, 12.227], [1.189, 9.52, 10.129], [1.18, 0.219, 21.979], [5.015, 8.973, 21.5], [9.284, 7.607, 16.996], [-0.188, 0.222, 23.452], [0.962, 7.227, 19.771], [9.017, 1.968, 23.079], [1.179, 7.219, 21.978], [9.017, 8.967, 23.082], [3.306, 5.52, 17.883], [8.559, 2.026, 17.73], [6.133, 0.241, 19.761], [6.475, 8.843, 17.974], [5.06, 7.222, 23.458], [7.471, 7.05, 18.156], [7.872, 0.218, 23.507], [4.698, 5.503, 19.439], [2.292, 1.969, 21.695], [9.992, 5.401, 19.416], [3.644, 3.766, 19.684], [6.069, 2.017, 17.808], [-0.188, 7.221, 23.452], [7.872, 3.719, 23.506], [3.764, 8.967, 23.083], [6.428, 7.219, 21.984], [6.188, 5.485, 18.116], [10.264, 5.474, 21.494], [2.208, 0.453, 17.737], [7.54, 1.969, 21.696], [0.841, 0.213, 15.801], [0.846, 0.225, 19.874], [7.323, 3.706, 18.017], [1.179, 3.719, 21.978], [4.892, 8.914, 19.386], [7.871, 7.218, 23.508], [5.06, 0.22, 23.456], [7.541, 5.47, 21.695], [3.775, 1.937, 13.593], [4.785, 1.976, 19.377], [7.542, 8.968, 21.696], [5.06, 3.72, 23.458], [3.764, 5.468, 23.084], [0.781, 5.566, 17.793], [0.89, 3.811, 19.799], [3.765, 1.967, 23.085], [7.294, 0.355, 17.865], [6.179, 7.218, 19.885], [10.265, 8.973, 21.495], [5.014, 5.473, 21.5], [3.603, 7.334, 19.604], [-0.188, 3.72, 23.45], [2.619, 3.72, 23.506], [8.9, 7.264, 19.573], [0.867, 1.983, 17.944], [9.946, 1.911, 19.328], [6.157, 3.629, 19.812], [6.429, 0.218, 21.984], [8.835, 10.532, 19.313], [8.842, 3.718, 19.559], [1.046, 7.418, 16.014], [2.62, 0.218, 23.506], [2.198, 7.193, 18.055], [10.264, 1.974, 21.493], [2.293, 8.969, 21.692], [3.373, 2.088, 17.96], [9.016, 5.468, 23.08], [6.428, 3.719, 21.984], [5.013, 1.974, 21.5], [2.23, 3.731, 18.141], [3.617, 10.455, 19.163], [2.619, 7.218, 23.505], [10.161, 9.011, 19.474], [2.292, 5.469, 21.694], [10.19, 3.863, 16.075], [1.014, 9.109, 17.883], [2.743, 4.046, 12.406], [6.382, 0.698, 13.677], [2.172, 7.507, 13.491], [6.497, 7.026, 15.99], [2.142, 10.12, 13.359], [8.849, 10.075, 16.71], [3.927, 8.362, 17.291], [3.309, 0.296, 15.999], [10.129, 5.909, 16.088], [6.919, 4.255, 15.937], [8.724, 5.357, 17.669], [5.263, 8.667, 11.871], [8.947, 2.021, 15.125], [2.317, 0.932, 14.515], [10.297, 9.114, 16.086], [5.319, 8.657, 15.987], [5.453, 3.628, 12.366], [6.219, 10.305, 15.994]]}, "run_times": ["melt and quench of 2 cells with the learned potential PET-MAD, 64 runs (164 atoms): 2,117 to 5,622 s each on 4 vCPUs (AMD EPYC, Intel Xeon).", "r²SCAN relaxation, 128 runs (164 atoms): 115 to 777 s each on 16 vCPUs (AMD EPYC, Intel Xeon).", "HSE06 single point, 4 runs (164 atoms): 643 to 810 s each on 16 vCPUs (AMD EPYC)."]}